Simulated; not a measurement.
{"formula": "MgFe2O4", "space_group": "Imma", "property": "relaxed structure and ground state", "method": {"name": "PBE+D3", "program": "dft", "in_general": "The crystal is relaxed with density functional theory in a plane-wave PAW code, using PBE+D3, with spin. That is PBE, a GGA functional, with the D3(BJ) correction for dispersion forces. DFT starts from a learned potential's guess (PET-MAD or PET-OMat) where that lies near the starting structure, and from the starting structure too where the guess goes far. A few collinear magnetic orders are tried wherever a moment survives, and the relaxation keeps the starting symmetry unless such an order lowers it. All this is at 0 K, for perfectly ordered crystals, without zero-point energy, spin–orbit coupling or a Hubbard U.", "caveats": ["The ground state's runs didn't search the filling of the open d or f shell, so a state of lower energy, perhaps with a gap, may have been missed.", "The real crystal is a cubic spinel that is mostly inverse, with Mg and Fe mixed on the octahedral sites. This is an ordered model of the wholly inverse one, in Imma, whose a and b axes lie at 45° to the cube's."]}, "caution": "Some of these results are doubtful; see the notes after them.", "values": {"volume_Å3_per_atom": 10.35, "density_g_per_cm3": 4.58, "formation_energy_eV_per_atom": -1.766, "band_gap_eV": 0.0, "magnetic_order": "ferrimagnetic", "net_spin_moment_μB_per_formula_unit": 0.08, "largest_atomic_spin_moment_μB": 3.41}, "structure": {"cell": {"a": 5.871, "b": 5.962, "c": 8.283}, "sites": [["Mg", "4a", 0, 0, 0], ["Fe", "4c", 0.25, 0.25, 0.25], ["Fe", "4e", 0, 0.25, 0.6216], ["O", "8h", 0, 0.0109, 0.2512], ["O", "8i", 0.2416, 0.25, 0.0142]], "relaxed_in": "PBE+D3", "starting_structure": "a guess, made by putting its elements into the structure of NiFe2O4 from the Materials Project", "before_relaxation": {"space_group": "Imma", "cell": {"a": 5.936, "b": 5.939, "c": 8.341}, "sites": [["Mg", "4a", 0, 0, 0], ["Fe", "4c", 0.25, 0.25, 0.25], ["Fe", "4e", 0, 0.25, 0.6225], ["O", "8h", 0, 0.0135, 0.2477], ["O", "8i", 0.2404, 0.25, 0.0084]]}}, "notes_on_the_results": {"notes": ["Relaxed MgFe₂O₄: space group Imma, 14 atoms in the primitive cell, 10.35 Å³ per atom, 4.58 g/cm³", "Neighbours: Mg has 6 O (4 at 2.06 and 2 at 2.08 Å) [MgO₆ octahedron, angles 85 to 95°]. Fe1 has 6 O (2 at 1.95 and 4 at 2.05 Å) [FeO₆ octahedron]. Fe2 has 4 O (2 at 1.88 and 2 at 1.89 Å) [FeO₄ tetrahedron]. O1 has 3 Fe (1 at 1.88 and 2 at 2.05 Å) and 1 Mg at 2.08 Å. O2 has 2 Fe at 1.89 and 1.95 Å and 2 Mg at 2.06 Å. The shortest Fe–Fe distance is 2.94 Å, Mg–Fe 2.94 Å and Mg–Mg 2.98 Å.", "Formation energy: −1.766 eV per atom, from hcp Mg (space group P6_3/mmc), ferromagnetic bcc Fe (space group Im-3m) and O₂ molecules.", "D3's coefficients for Fe aren't steady in this crystal. As its lengths go from 85% to 102%, their change moves D3's energy by 48 meV per atom, by the program s-dftd3. In our tests of HSE06+D3, crystals in which it moved by over 8 meV per atom typically came out 2% larger in volume than in r²SCAN+rVV10, and others 3% smaller. So this cell and its energy may be false.", "Magnetism: ferrimagnetic, with a net moment of 0.08 μB per formula unit (μ₀M = 0.013 T). Spins are parallel out to 2.94 Å, and opposed in all of the Fe1–Fe2 pairs at 3.41 Å and in all at 3.49 Å. The moments within atomic spheres, whose radii are about 0.4 of each atom's shortest bond and so grow with it, are Fe1 −3.41, Fe2 3.29, O2 0.04 μB.", "This is the lowest state found from 26 collinear starts. On one structure close to the final one, rougher runs with fewer k-points give the states these energies in meV per Fe, by the share of pairs that are opposed: this order (none of Fe1–Fe1 at 2.94 Å, all of Fe1–Fe2 at 3.41 Å, all at 3.49 Å and none of Fe2–Fe2 at 3.60 Å), −321; none of Fe1–Fe1 at 2.94 Å, none of Fe1–Fe2 at 3.41 Å, all at 3.49 Å and all of Fe2–Fe2 at 3.60 Å, −154; all of Fe1–Fe1 at 2.94 Å, half of Fe1–Fe2 at 3.41 Å, half at 3.49 Å and none of Fe2–Fe2 at 3.60 Å, −127; parallel (1.4 to 3.3 μB on Fe), 0. With each relaxed and with the full k-points, this state lies 181 meV per Fe below parallel spins. The list leaves out further states, from −119 up.", "Band gap (PBE+D3): none, as the valence and conduction bands overlap, by at least 0.35 eV. The density of states at the Fermi level, averaged over about 0.1 eV, is 0.15 per eV per atom. Its spin polarisation is 2%, in favour of the minority spin. It isn't a half-metal: the minority spin has a gap of 0.65 eV, but the Fermi level lies 0.17 eV below it."], "on_the_method": {"caveats": ["D3's coefficients for Fe aren't steady in this crystal. As its lengths go from 85% to 102%, their change moves D3's energy by 48 meV per atom, by the program s-dftd3. In our tests of HSE06+D3, crystals in which it moved by over 8 meV per atom typically came out 2% larger in volume than in r²SCAN+rVV10, and others 3% smaller. So this cell and its energy may be false.", "D3's coefficients change steeply with this crystal's size, which may have given it a false cell, energy, modulus or magnetic order."]}}, "run_times": {"this_calculation": ["The learned potential PET-OMat, first guess at the structure, which DFT may not use (14 atoms): 10 s on 4 vCPUs (AMD EPYC).", "PBE+D3 single point, 25 runs: from 5 s (14 atoms, 5×5×5 k-mesh, light settings) to 32 s (28 atoms, 64 k-points, spin-polarised, light settings) on 4 vCPUs, summing to 5.6 min.", "PBE+D3 single point, 9 runs (spin-polarised): from 8 s (28 atoms, 64 k-points, light settings) to 37 s (14 atoms, 300 k-points) on 16 vCPUs, summing to 2.8 min.", "PBE+D3 relaxation, 6 runs (spin-polarised): from 8 s (14 atoms, 300 k-points, 6 steps) to 33 s (28 atoms, 144 k-points, 7 steps) on 16 vCPUs, summing to 2.0 min.", "PBE+D3 single point with band energies, 5 runs (14 atoms, 576 k-points, spin-polarised): from 7 s (bands at 4 k-points) to 39 s (bands at 383 k-points) on 16 vCPUs, summing to 1.8 min.", "s-dftd3, D3 dispersion energies at several volumes (14 atoms): 1 s on 4 vCPUs (AMD EPYC).", "Together these used 2.1 vCPU-hours."]}}